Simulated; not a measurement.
{"formula": "K3AgAu2Cl9", "space_group": "P-3m1", "property": "plasma frequency and Fermi velocity", "method": {"name": "r²SCAN+rVV10", "program": "The DFT code and BoltzTraP2 26.3.1", "known_error": "In our tests on 28 metals, its plasma frequencies missed the measured ones by 13% in the median and were mostly too high, most of all in the magnets Fe and FeSn, at 1.7 and 2.6 times the measured."}, "notes": ["BoltzTraP2 interpolated the bands from 181 irreducible k-points. The sums over the Fermi surface are at 300 K, without spin–orbit coupling. The plasma frequency is Drude's, unscreened. All electrons are taken to have one mean free path λ, which isn't calculated. Correlations that make electrons heavier are left out."], "caution": "The crystal's structure or ground state is in some doubt; see the notes after the results.", "structure": {"cell": {"a": 7.123, "c": 8.723}, "sites": [["K", "1a", 0, 0, 0], ["K", "2d", "1/3", "2/3", 0.3463], ["Ag", "1b", 0, 0, 0.5], ["Au", "2d", "1/3", "2/3", 0.8361], ["Cl", "3e", 0.5, 0, 0], ["Cl", "6i", 0.1672, 0.8328, 0.6718]], "relaxed_in": "r²SCAN+rVV10", "starting_structure": "a calculated one from the Alexandria database"}, "values": {"plasma_frequency_eV": 2.65, "rms_fermi_velocity_1e5_m_per_s": 6.95, "resistivity_times_mean_free_path_1e-16_ohm_m2": 50.8, "lowest_plasma_frequency_eV": 2.22, "highest_plasma_frequency_eV": 2.84, "resistivity_times_mean_free_path_along_best_axis_1e-16_ohm_m2": 45.3, "resistivity_times_mean_free_path_along_worst_axis_1e-16_ohm_m2": 67.4}, "ground_state": {"method": "r²SCAN+rVV10", "program": "dft", "energy_above_hull_meV_per_atom": 42, "magnetic_order": "none"}, "notes_on_the_results": {"notes": ["The plasma frequency is 2.84 eV in the ab plane and 2.22 along c, with a root mean square of 2.65. On their own k-mesh, these sums have 0.14 states per eV and atom at the Fermi level.", "The resistivity times λ is 45.3 × 10⁻¹⁶ Ω m² in the ab plane and 67.4 along c, with a harmonic mean of 50.8.", "The remaining notes are on the crystal's structure and ground state.", "In our runs, under 1% of the halogen-rich crystals that began from a measured structure were metals without moments. So the real crystal may distort, split its valences or take moments, and have a gap, though HSE06 seldom opened one in such a metal's own structure."]}, "run_times": {"this_property": ["r²SCAN+rVV10 single point with band energies, 5 runs (15 atoms, 144 k-points): from 7 s (bands at 31 k-points) to 52 s (bands at 320 k-points) on 16 vCPUs (Intel Xeon), summing to 2.6 min.", "BoltzTraP2, band interpolation and Boltzmann transport, 3 runs (15 atoms, 4 bands): from 3 s (31 irreducible k-points) to 4 s (181 irreducible k-points) on 4 vCPUs (AMD EPYC), summing to 10 s.", "Together these used 43 vCPU-minutes."]}}